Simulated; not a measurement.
{"formula": "Pb2US4I", "space_group": "C2/m", "property": "altermagnetism and spin splitting", "method": {"name": "r²SCAN+rVV10", "program": "dft", "known_error": "Its classing of a given order agreed with a second analysis for all 137 antiferromagnets in our tests, so it is as sure as the calculated order and structure."}, "notes": ["The values leave out spin–orbit coupling.", "The remaining notes are on the crystal's structure and ground state.", "A partly filled 5f shell has several states in r²SCAN, and a calculation can end in one that is up to 0.1 eV per atom above the lowest, with another gap and another ranking of the magnetic orders.", "The moments on uranium are the spins alone, without the orbital moment, which opposes the spin and is usually as large or larger. The real moments on uranium, and their order, may be quite different, or they may vanish.", "r²SCAN puts the filled 5f levels of uranium too high and the empty ones too low, so the real gap may be much wider than r²SCAN's.", "With spin–orbit coupling a gap in r²SCAN+rVV10 is usually too narrow, so it needn't be nearer the real one than the gap without.", "r²SCAN+rVV10 can choose the wrong magnetic order, or give one to a crystal that really has none."], "structure": {"cell": {"a": 12.892, "b": 4.093, "c": 9.505, "beta": 116.13}, "sites": [["Pb", "4i", 0.2085, 0, 0.7317], ["U", "2a", 0, 0, 0], ["S", "4i", 0.1495, 0, 0.2881], ["S", "4i", 0.3876, 0, 0.0524], ["I", "2d", 0, 0.5, 0.5]], "relaxed_in": "r²SCAN+rVV10", "starting_structure": "a calculated one from the Alexandria database"}, "values": {"is_altermagnet": false, "largest_spin_moment_within_a_sphere_μB": 1.2}, "ground_state": {"method": "r²SCAN+rVV10", "program": "dft", "energy_above_hull_meV_per_atom": 40, "magnetic_order": "antiferromagnetic"}, "notes_on_the_results": {"notes": ["In the calculated order, spins are opposed in all of the U–U pairs at 4.09 Å. The real crystal's pattern can be another.", "It isn't an altermagnet, since a translation takes one spin's atoms to the other's, which makes the two spins' bands the same at every k-point. None of the orders that were searched is one."]}}